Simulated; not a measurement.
{"formula": "C4H6O2S2", "space_group": "P-1", "property": "refractive index and optical absorption", "method": {"name": "r²SCAN+rVV10 by independent particles, moved to HSE06's gap, without excitons, local fields, phonons or spin–orbit coupling", "program": "dft", "known_error": "In our tests on three crystals of molecules or rare-gas atoms the refractive index was 6 to 9% too high, partly because their relaxed cells are denser than the measured ones."}, "notes": ["Local fields, which are strong in a molecule or a molecular ion, would lower the index most along its bonds, and can halve the birefringence, though they hardly changed a carbonate's.", "The onsets rest on HSE06's gap, which is too narrow in such crystals, and leave out excitons, which lower a real edge and so take back much of that error, or reverse it. In our two tests, that gap lay 0.3 and 0.4 eV above the measured edge of absorption.", "Coordinates of k are in the reciprocal axes of the conventional cell.", "The remaining notes are on the crystal's structure and ground state.", "In a crystal of molecules, the gap in r²SCAN+rVV10 was typically 35 to 45% narrower than by G₀W₀ in our tests."], "structure": {"cell": {"a": 5.173, "b": 5.676, "c": 10.468, "alpha": 84.91, "beta": 90.05, "gamma": 71.25}, "sites": [["C", "2i", 0.0518, 0.2211, 0.1156], ["C", "2i", 0.1043, 0.3863, 0.2109], ["C", "2i", 0.1312, 0.3708, 0.786], ["C", "2i", 0.1574, 0.2479, 0.3455], ["H", "2i", 0.0578, 0.2223, 0.7582], ["H", "2i", 0.2245, 0.356, 0.4119], ["H", "2i", 0.2164, 0.9085, 0.0443], ["H", "2i", 0.2432, 0.3144, 0.8776], ["H", "2i", 0.2907, 0.4273, 0.1821], ["H", "2i", 0.3056, 0.0608, 0.3477], ["O", "2i", 0.1614, 0.7258, 0.9489], ["O", "2i", 0.2594, 0.0164, 0.1077], ["S", "2i", 0.1656, 0.7832, 0.6036], ["S", "2i", 0.3718, 0.4075, 0.6621]], "relaxed_in": "r²SCAN+rVV10", "starting_structure": "a measured one from the Crystallography Open Database"}, "values": {"refractive_index_at_long_wavelengths": 1.8, "electronic_permittivity": 3.24, "refractive_index_at_589_nm": 1.84, "refractive_index_at_589_nm_by_polarisation": {"at 31° from c": 1.74, "at 31° from a": 1.81, "at 47° from b": 1.96}, "birefringence_at_long_wavelengths": 0.2, "birefringence_at_589_nm": 0.227, "abbe_number": 29, "onset_of_direct_absorption_at_1_per_μm_eV": 3.78, "onset_above_band_gap_eV": 0.1, "onset_of_direct_absorption_at_10_per_μm_eV": 3.9, "direct_absorption_at_589_nm_per_μm": 0, "efficiency_of_an_ideal_solar_cell_0.5_μm_thick_by_direct_absorption_percent": 0.3}, "ground_state": {"method": "r²SCAN+rVV10", "program": "dft", "energy_above_hull_meV_per_atom": 133, "magnetic_order": "none"}, "notes_on_the_results": {"notes": ["Every transition is moved up by 0.98 eV, which makes the least direct gap 3.78 eV, as in HSE06. The band gap in HSE06 is 3.68 eV, and without phonons nothing is absorbed between the two.", "The transition across r²SCAN+rVV10's least direct gap, at a point near k = (0.06, 0.18, −0.43), is weak: its Kane energy 2|p|²/m is 0.07 eV, as a mean over polarisations. The first transition at that point whose mean Kane energy is 1 eV or more lies 2.98 eV higher.", "Some polarisation reaches 1 per μm at 3.78 eV, and at 3.87 eV all of them do, a spread of 0.08 eV. The first polarisation lies at 35° from b and the last at 29° from c, 87° apart.", "Up to 11 eV, the mean ε₂, smoothed by 0.1 eV, has 6 peaks, of which the lowest in energy and the most prominent are 0.71 at 3.9 eV, 1.3 at 4.6 eV, 5.0 at 8.2 eV and 3.9 at 9.2 eV.", "The remaining notes are on the crystal's structure and ground state.", "Its volume ends 5% smaller than in the measured structure from which it began. The calculation leaves out thermal and zero-point expansion."]}, "run_times": {"this_property": ["HSE06 single point with band energies (28 atoms, 32 k-points, bands at 6 k-points): 19 s on 16 vCPUs (AMD EPYC).", "r²SCAN+rVV10 single point with independent-particle optics (28 atoms, 60 k-points, 30-point k-mesh for the optics, 116 bands, k·p interpolation between the k-points): 19 s on 16 vCPUs (AMD EPYC).", "r²SCAN+rVV10 single point with independent-particle optics (28 atoms, 60 k-points, 1 k-point for the optics, 41 empty bands): 14 s on 16 vCPUs (AMD EPYC).", "Together these used 14 vCPU-minutes."]}}